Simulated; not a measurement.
{"formula": "KTl2GaF6", "space_group": "Fm-3m", "property": "refractive index and optical absorption", "method": {"name": "r²SCAN by independent particles, moved to HSE06's gap, without excitons, local fields, phonons or spin–orbit coupling", "program": "dft", "known_error": "In our tests on 54 crystals with direct gaps over 1.2 eV, it missed the refractive index measured below the gap by 3% on average, while Abbe numbers were about a quarter too high, and absorption near the edge was often only half the measured."}, "notes": ["The onsets share the error of HSE06's gap. In our tests on ten halides of Tl or Pb, HSE06 without spin–orbit coupling missed the measured gap by 0.3 eV on average, either way.", "In our tests on five halides of Tl or Pb, HSE06's gap with the coupling was 0.4 to 1.0 eV narrower than the measured one.", "The remaining notes are on the crystal's structure and ground state.", "Without spin–orbit coupling, the gap in r²SCAN of a halide of Tl or Pb is typically about 10% too narrow.", "With spin–orbit coupling a gap in r²SCAN is usually too narrow, so it needn't be nearer the real one than the gap without."], "caution": "Some of these results are doubtful; see the notes after them.", "values": {"refractive_index_at_long_wavelengths": 1.68, "electronic_permittivity": 2.82, "refractive_index_at_589_nm": 1.7, "abbe_number": 39, "onset_of_direct_absorption_at_1_per_μm_eV": 5.89, "onset_above_band_gap_eV": 0.0, "onset_of_direct_absorption_at_10_per_μm_eV": 6.04, "direct_absorption_at_589_nm_per_μm": 0, "efficiency_of_an_ideal_solar_cell_0.5_μm_thick_by_direct_absorption_percent": 0.0}, "structure": {"cell": {"a": 8.78}, "sites": [["K", "4a", 0, 0, 0], ["Tl", "8c", 0.25, 0.25, 0.25], ["Ga", "4b", 0.5, 0.5, 0.5], ["F", "24e", 0.2843, 0, 0]], "relaxed_in": "r²SCAN", "starting_structure": "a calculated one from the Materials Project"}, "ground_state": {"method": "r²SCAN", "program": "dft", "energy_above_hull_meV_per_atom": 9, "magnetic_order": "none"}, "notes_on_the_results": {"notes": ["Every transition is moved up by 0.84 eV, which makes the least direct gap 5.89 eV, as in HSE06. That is also its band gap.", "The transition across r²SCAN's least direct gap, at X, is allowed: its Kane energy 2|p|²/m is 3.76 eV, as a mean over polarisations.", "Up to 13 eV, the mean ε₂, smoothed by 0.1 eV, has peaks of 4.3 at 8.1 eV, 4.6 at 8.9 eV, 1.8 at 10.5 eV and 1.1 at 11.8 eV.", "Spin–orbit coupling, which is left out, narrows the least direct gap by 0.22 eV, and may move the onsets by as much.", "The remaining notes are on the crystal's structure and ground state.", "The crystal lies 9 meV per atom above another structure of this formula, one built by analogy with a form of Rb₂KGaF₆, in space group I4/m."]}, "run_times": {"this_property": ["HSE06 single point with band energies, 2 runs (10 atoms, 3×3×3 k-mesh): 10 s (bands at 3 k-points) and 10 s (bands at 2 k-points) on 16 vCPUs (Intel Xeon).", "r²SCAN single point with independent-particle optics (10 atoms, 5×5×5 k-mesh, 80 bands, k·p interpolation between the k-points): 23 s on 4 vCPUs (Intel Xeon).", "r²SCAN single point with independent-particle optics (10 atoms, 5×5×5 k-mesh, 1 k-point for the optics, 22 empty bands): 9 s on 4 vCPUs (Intel Xeon).", "Together these used 7.5 vCPU-minutes."]}}